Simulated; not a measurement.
{"formula": "KF", "space_group": "Fm-3m", "property": "the cohesive energy", "method": {"name": "diffusion Monte Carlo on cohesion, starting from the crystal as relaxed in r²SCAN", "program": "QMCPACK 4.4.0; Quantum ESPRESSO 7.5", "as_run": ["QMCPACK calculated the energy by diffusion Monte Carlo, with the nodes of LDA's orbitals, for the structure that r²SCAN relaxed, and moved no atom."], "by_quantity": ["cohesive energy: diffusion Monte Carlo"], "in_general": "Fixed-node diffusion Monte Carlo on LDA's orbitals with ccECP pseudopotentials, extrapolated from two supercells and two time steps, without vibrations or spin–orbit coupling. In our tests this set-up missed twelve simple crystals' measurements without zero-point energy (Goldzak et al., 2022) by 0.05 eV per atom on average and 0.12 at most. r²SCAN's average was 0.06. This set-up missed some compounds of Ti or later groups' metals by up to 0.8. Quantum ESPRESSO gives the crystal's orbitals and size corrections, and QMCPACK its energy. The free atoms are QMCPACK's on PySCF's orbitals, or PySCF's alone for H, Li, Be, Na and Mg. Our own scripts extrapolate the energies.", "caveats": ["The error is that of the walks' statistics and of the extrapolation from two supercells to an endless crystal, with an allowance for the fixed nodes and the pseudopotentials. That allowance, 0.06 eV per atom, mostly cancels between two forms of one formula. But a run scatters by about 0.02, or about its statistical error where that is larger, and such scatter doesn't cancel."]}, "notes": ["QMCPACK calculated the energy by diffusion Monte Carlo, with the nodes of LDA's orbitals, for the structure that r²SCAN relaxed, and moved no atom.", "The error is that of the walks' statistics and of the extrapolation from two supercells to an endless crystal, with an allowance for the fixed nodes and the pseudopotentials. That allowance, 0.06 eV per atom, mostly cancels between two forms of one formula. But a run scatters by about 0.02, or about its statistical error where that is larger, and such scatter doesn't cancel. The statistical error is a chosen aim, which longer walks would lower."], "structure": {"cell": {"a": 5.318}, "sites": [["K", "4a", 0, 0, 0], ["F", "4b", 0.5, 0.5, 0.5]], "relaxed_in": "r²SCAN", "starting_structure": "a measured one from the Crystallography Open Database"}, "values": {"cohesive_energy_by_diffusion_Monte_Carlo_in_eV_per_atom": 3.81, "correction_by_diffusion_Monte_Carlo_to_the_cohesive_energy_in_eV_per_atom": 0.02}, "notes_on_the_results": {"notes": ["Cohesive energy by diffusion Monte Carlo: 3.81 ± 0.09 eV per atom, from free atoms with the same pseudopotentials, without zero-point motion.", "r²SCAN itself gives 3.79 eV per atom, so the correction by diffusion Monte Carlo is 0.02 ± 0.09.", "The walks were in supercells of 8 and 32 atoms at a time step of 0.025 Ha⁻¹, and in the smaller at 0.05 too. Their cohesive energies were first corrected in LDA, by +0.001 and −0.002 eV per atom for their k-points, and by −0.763 and −0.191 for their size, after Kwee, Zhang and Krakauer (2008). The extrapolation to an endless crystal then changes the larger's by +0.060, and that to no time step by −0.067. The walks' statistics alone give an error of 0.019."], "on_the_method": {"uncertainty_of_the_calculation": {"cohesive energy": "0.09 eV per atom"}}}, "run_times": {"this_calculation": ["Quantum ESPRESSO, LDA ground states without and with the KZK finite-size correction (2 atoms, 288 k-points, 480 Ry cutoff): 46 s on 16 vCPUs (AMD EPYC)."]}}